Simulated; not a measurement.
{"formula": "FeSi", "space_group": "P2_13", "property": "relaxed structure and ground state", "method": {"name": "r²SCAN+rVV10", "program": "dft", "in_general": "The crystal is relaxed with density functional theory in a plane-wave PAW code, using r²SCAN+rVV10, with spin. That is r²SCAN, a meta-GGA functional, with the nonlocal rVV10 term for dispersion forces. DFT starts from a learned potential's guess (PET-MAD or PET-OMat) where that lies near the starting structure, and from the starting structure too where the guess goes far. A few collinear magnetic orders are tried wherever a moment survives, and the relaxation keeps the starting symmetry unless such an order lowers it. All this is at 0 K, for perfectly ordered crystals, without zero-point energy, spin–orbit coupling or a Hubbard U.", "caveats": ["In our tests, without rVV10, r²SCAN made most magnetic metals' net moments too large, a few by over half. A weak moment can be several times too large, and even a large one may not be real.", "r²SCAN puts the magnetic metals Cr, Fe and Co too low in energy beside many of their compounds, so one that has been made can seem unstable, most of all where that element is among its competing phases. In our tests, the formation energies of CoSb, Co₂P, Zr₂Co, HfCo₂, FeGe, FeSi and Cr₃Si lay about 0.1 to 0.2 eV per atom above measured ones, but those of Pt's alloys with Cr or Fe (CrPt₃, FePt, FePt₃ and Fe₃Pt) lay about as far below."]}, "notes": ["r²SCAN puts the magnetic metals Cr, Fe and Co too low in energy beside many of their compounds, so one that has been made can seem unstable, most of all where that element is among its competing phases. In our tests, the formation energies of CoSb, Co₂P, Zr₂Co, HfCo₂, FeGe, FeSi and Cr₃Si lay about 0.1 to 0.2 eV per atom above measured ones, but those of Pt's alloys with Cr or Fe (CrPt₃, FePt, FePt₃ and Fe₃Pt) lay about as far below.", "In our tests, without rVV10, r²SCAN made most magnetic metals' net moments too large, a few by over half. A weak moment can be several times too large, and even a large one may not be real."], "values": {"volume_Å3_per_atom": 10.9, "density_g_per_cm3": 6.39, "formation_energy_eV_per_atom": -0.304, "cohesive_energy_eV_per_atom": 5.17, "band_gap_eV": 0.0, "magnetic_order": "antiferromagnetic", "net_spin_moment_μB_per_formula_unit": 0.0, "largest_atomic_spin_moment_μB": 1.48}, "structure": {"cell": {"a": 4.435}, "sites": [["Fe", "4a", 0.1107, 0.1107, 0.1107], ["Si", "4a", 0.4052, 0.4052, 0.4052]], "relaxed_in": "r²SCAN+rVV10", "starting_structure": "a calculated one from the Materials Project", "before_relaxation": {"space_group": "P2_13", "cell": {"a": 4.402}, "sites": [["Fe", "4a", 0.1131, 0.1131, 0.1131], ["Si", "4a", 0.4087, 0.4087, 0.4087]]}}, "notes_on_the_results": {"notes": ["Relaxed FeSi: space group P2_13, 8 atoms in the primitive cell, 10.90 Å³ per atom, 6.39 g/cm³", "Neighbours: Fe has 7 Si (1 at 2.26, 3 at 2.33 and 3 at 2.46 Å) and 6 Fe at 2.72 Å. Si has 7 Fe (1 at 2.26, 3 at 2.33 and 3 at 2.46 Å). The shortest Si–Si distance is 2.74 Å.", "Formation energy: −0.304 eV per atom, from ferromagnetic bcc Fe (space group Im-3m) and Si (space group Fd-3m).", "Cohesive energy: 5.17 eV per atom, from free atoms. The elements' own are Fe 4.92, Si 4.82. The calculated values leave out spin–orbit coupling.", "Magnetism: undecided, since the lowest states are too close to rank with confidence. One has a net moment of 1.0 μB per formula unit, and the results here are for another, which is antiferromagnetic, with no net moment. Spins are opposed in 1/3 of the Fe–Fe pairs at 2.72 Å. The moments within atomic spheres, whose radii are about 0.4 of each atom's shortest bond and so grow with it, are Fe ±1.48 and ±1.13; Si ±0.06 and 0.00 μB.", "This is the lowest state found from 14 collinear starts. On the structure relaxed from parallel spins, rougher runs with fewer k-points give the states these energies in meV per Fe, by the share of Fe–Fe pairs that are opposed: parallel, 0; 2/3 at 2.71 Å, 2/3 at 4.00 Å and 2/3 at 4.27 Å (0.4 μB on Fe), +14.9; 2/3 at 2.71 Å, 1/3 at 4.00 Å and 2/3 at 4.27 Å (0.3 μB on Fe), +15.3; no moments, +17.0; this order (1/3 at 2.71 Å, 2/3 at 4.00 Å and 1/3 at 4.27 Å), +19.9. With each relaxed and with the full k-points, this state lies 0.3 meV per Fe below parallel spins. The list leaves out further states, from +30 up.", "This order strains the crystal by up to 1.4% and shifts atoms by up to 0.05 Å, which is averaged out in the structure above.", "Band gap (r²SCAN+rVV10): none, so it is a metal. The density of states at the Fermi level, averaged over about 0.1 eV, is 0.33 per eV per atom."]}, "run_times": {"this_calculation": ["r²SCAN+rVV10 single point, 6 runs (8 atoms): from 5 s (432 k-points, light settings) to 54 s (1,024 k-points, spin-polarised) on 4 vCPUs (Intel Xeon), summing to 2.5 min.", "r²SCAN+rVV10 single point, 15 runs (spin-polarised): from 15 s (8 atoms, 432 k-points, light settings) to 4.9 min (16 atoms, 216 k-points, light settings) on 16 vCPUs, summing to 19 min.", "r²SCAN+rVV10 relaxation, 6 runs (spin-polarised): from 19 s (8 atoms, 432 k-points, 6 steps) to 10 min (16 atoms, 216 k-points, 7 steps) on 16 vCPUs (Intel Xeon), summing to 30 min.", "r²SCAN+rVV10 relaxation (8 atoms, 432 k-points, 6 steps): 43 s on 4 vCPUs (Intel Xeon).", "r²SCAN+rVV10 single point with band energies (16 atoms, 512 k-points, bands at 372 k-points, spin-polarised): 5.7 min on 16 vCPUs (Intel Xeon).", "Together these used 15 vCPU-hours."]}}